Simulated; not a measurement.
{"formula": "BN", "space_group": "P6_3/mmc", "property": "point defect", "of": {"defect": "N vacancy"}, "method": {"name": "DD-RSH-CAM supercell at one k-point, with the atoms held where r²SCAN+rVV10 left them after a search in PBEsol, and corrected for its size", "program": "VASP 6.6.1, with our DFT code for the band gap and the permittivities, and pydefect 0.10.1 for the correction", "known_error": "Seven anion vacancies' levels were 0.2 eV from measured ones on average."}, "notes": ["Charges from +3 to −1 were calculated, in a supercell of 80 atoms whose images lie 9.6 Å apart. There, at one mean-value k-point, away from Γ, VASP relaxed twelve defect structures with PBEsol, and then, with r²SCAN+rVV10, the best at each charge that the defect held. A relaxation stops, often at its first step in the second functional, once it is predicted to gain under 4 meV more in the first or 8 meV in the second, and that gain is counted. One that runs out of steps may have up to 50 meV left. The size correction (after Kumagai and Oba) uses a static permittivity of 2.6 to 6.0 by axis.", "The remaining notes are on the crystal's structure and ground state.", "The gap in r²SCAN+rVV10 is typically 20 to 30% too narrow, by our tests."], "caution": "Some of these results are doubtful; see the notes after them.", "values": {"host_band_gap_eV": 6.06, "stable_charges": [1, 0, -1], "transition_levels": [{"charges": "+1/0", "above_valence_band_eV": 3.86, "below_conduction_band_eV": 2.2}, {"charges": "0/-1", "above_valence_band_eV": 4.97, "below_conduction_band_eV": 1.1}]}, "structure": {"cell": {"a": 2.499, "c": 7.006}, "sites": [["B", "2c", "1/3", "2/3", 0.25], ["N", "2b", 0, 0, 0.25]], "relaxed_in": "r²SCAN+rVV10", "starting_structure": "a calculated one from the Materials Project"}, "ground_state": {"method": "r²SCAN+rVV10", "program": "our DFT code", "energy_above_hull_meV_per_atom": 14, "magnetic_order": "none"}, "notes_on_the_results": {"notes": ["The perfect crystal gains by a distortion that a defect or a carrier set off in another calculation, so it is probably unstable at 0 K, and these numbers are for the undistorted form.", "From another starting structure this defect rearranged the whole cell, so a lower form exists, its energies are upper limits, and its levels may be wrong.", "VASP then ran DD-RSH-CAM on three of the defect's structures and on the perfect cell, with the atoms held. Those are the states that were stable in r²SCAN or might become so, and the hybrid hasn't tested any other charge. The valence-band top is the perfect cell's highest level, moved by r²SCAN's step from its k-point to the true top, and the gap of 6.1 eV is DD-RSH-CAM's by our DFT code. DD-RSH-CAM's share of exact exchange falls from 100% at short range to 28% at long range, which is the inverse of the crystal's electronic permittivity, and is half way between at 0.3 Å.", "As the Fermi level rises through the gap, the defect's charge goes from +1 to 0, then −1. (+1/0) lies 3.86 eV above the valence-band top and 2.20 eV below the conduction-band bottom. (0/−1) lies 4.97 eV above the valence-band top and 1.10 eV below the conduction-band bottom.", "Counting from the valence-band top, the study from r²SCAN+rVV10's energies, in HSE06's gap of 4.8 eV, has (+1/0) at 2.82 eV; (0/−1) at 3.98 eV. That puts (+1/0) 1.95 eV and (0/−1) 0.79 eV below HSE06's conduction-band bottom.", "At a charge of +1, its 3 nearest B (at first 1.44 Å away) move by under 0.05 Å on average. At a charge of 0, with one unpaired electron and 58% of the atoms' spin on three B, its 3 nearest B (at first 1.44 Å away) move about 0.15 Å inwards. At a charge of −1, its 3 nearest B (at first 1.44 Å away) move about 0.25 Å inwards.", "The remark that a lower form exists rests on a run at a charge of −3, beyond the charges that were calculated here. So a further charge may be stable, but that doesn't show a lower form at any of these.", "The remaining notes are on the crystal's structure and ground state.", "The crystal lies 14 meV per atom above another structure of this formula, a measured one (COD 9008997) in space group P6_3/mmc too but with its atoms arranged differently."]}, "run_times": {"this_property": ["Our DFT code, r²SCAN DFPT permittivity and Born charges with their ground state (4 atoms, 324 k-points, 324-point k-mesh for the density and further k-points of its own for the field's response): 5 s on 4 vCPUs (AMD EPYC).", "Our DFT code, RPA@r²SCAN dielectric matrix at one q-point with its ground state (4 atoms, 32 k-points, 340 empty bands, 150 eV screening cutoff): 2 s on 4 vCPUs (AMD EPYC).", "Our DFT code, DD-RSH-CAM single point (4 atoms, 192 k-points): 3 s on 16 vCPUs (AMD EPYC).", "Our DFT code, DD-RSH-CAM's screened stand-in single point with band energies (4 atoms, 192 k-points, bands at 3 k-points): 7 s on 16 vCPUs (AMD EPYC).", "Our DFT code, r²SCAN single point, 2 runs (4 atoms): 4 s (324 k-points) and 4 s (1,350 k-points) on 4 vCPUs (AMD EPYC).", "Our DFT code, r²SCAN single point with band energies, 4 runs (4 atoms): from 4 s (324 k-points, bands at 154 k-points) to 4 s (576 k-points, bands at 4 k-points) on 4 vCPUs (AMD EPYC), summing to 16 s.", "Our DFT code, HSE06 single point with band energies (4 atoms, 192 k-points, bands at 3 k-points): 6 s on 16 vCPUs (AMD EPYC).", "Our DFT code, r²SCAN DFPT Γ-point phonons, permittivity and Born charges with their ground state (4 atoms, 324 k-points, 324-point k-mesh for the density and further k-points of its own for the field's response): 9 s on 4 vCPUs (AMD EPYC).", "pydefect, finite-size charge corrections, 13 runs: 2 to 3 s each on 4 vCPUs (AMD EPYC), summing to 28 s.", "Its runs, timed or not, include those on the perfect crystal, and the semilocal search for the defect's structures."]}}